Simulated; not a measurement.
{"formula": "CaF2", "space_group": "Fm-3m", "property": "the electronic and static permittivities, Born charges and optical vibrations at Γ", "method": {"name": "the dielectric response, starting from the crystal as relaxed in HSE06+D3", "program": "our DFT code", "run_in": "HSE06+D3", "as_run": ["Our DFT code calculated the response to a field and the vibrations at Γ by perturbation theory in HSE06+D3, for the relaxed crystal."], "by_quantity": ["birefringence: HSE06+D3, of the electrons alone, at long wavelengths; in size", "refractive index: HSE06+D3, of the electrons alone, at long wavelengths"], "in_general": "Perturbation theory gives the electronic permittivity and, except in most magnets, the Born charges. Where it can't take the ground state's functional, another stands in. Harmonic vibrations give the ions' part. Against measurements, r²SCAN's electronic permittivity was typically 5% off (HSE06's 2%), at worst 31% high or 66% low, and the top frequency 3%. Across 120 crystals, r²SCAN's static permittivity was typically 4% off below 20, and 21% above. Our DFT code gives the electrons' response and force constants. A repeat uses VASP. Our own scripts take slopes where runs give only forces or Berry phases, impose symmetry and sum rules, find the modes, and apply Gonze and Lee's formulas."}, "notes": ["Our DFT code calculated the response to a field and the vibrations at Γ by perturbation theory in HSE06+D3, for the relaxed crystal."], "values": {"electronic_permittivity": 2.12, "static_permittivity": 7.1, "refractive_index": 1.457, "birefringence": 0, "lowest_optical_vibration_at_Γ_in_cm⁻¹": 264, "highest_vibration_at_Γ_without_the_longitudinal_shift_in_cm⁻¹": 332, "highest_vibration_at_Γ_with_the_longitudinal_shift_in_cm⁻¹": 483}, "structure": {"cell": {"a": 5.417}, "sites": [["Ca", "4a", 0, 0, 0], ["F", "8c", 0.25, 0.25, 0.25]], "relaxed_in": "HSE06+D3", "starting_structure": "a measured one from the Crystallography Open Database"}, "notes_on_the_results": {"notes": ["Electronic permittivity ε∞, with the ions held: 2.12. Well below the gap and above the vibrations, the mean gives a refractive index of 1.457.", "Born charges in e, as means over directions: Ca +2.34, F −1.17.", "Static permittivity, with the ions free and the cell held: 7.09. The ions' part comes from the vibration at 264 cm⁻¹, whose kinetic energy is 51% F and 49% Ca.", "Optical vibrations at Γ, without the longitudinal shift, in cm⁻¹: 264* (×3), 332 (×3). Those marked * are infrared-active. The lowest one's kinetic energy is 51% F and 49% Ca, and the highest one's 100% F. With the field that a long polar wave brings, the highest frequency in any direction is 483 cm⁻¹, and that vibration's kinetic energy is 51% F and 49% Ca."]}, "run_times": {"this_calculation": ["Our DFT code, HSE06+D3 DFPT Γ-point phonons with their ground state (3 atoms, 6×6×6 k-mesh): 12 s on 16 vCPUs (Intel Xeon).", "Our DFT code, HSE06 single point (3 atoms, 4×4×4 k-mesh): 22 s on 16 vCPUs (Intel Xeon).", "Our DFT code, HSE06 DFPT permittivity and Born charges with their ground state (3 atoms, 4×4×4 k-mesh): 4 s on 16 vCPUs (Intel Xeon).", "Together these used 10 vCPU-minutes."]}}